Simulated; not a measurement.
{"formula": "Sr2MgAu2", "space_group": "C2/m", "property": "optical response and colour of a metal", "method": {"name": "r²SCAN", "program": "dft", "known_error": "In our tests on 21 metals, its reflectance near 633 nm missed the measured one by 4 percentage points in the median, but by 19 to 28 in copper, TiN and AuAl₂, and in an earlier test by 38 in VN."}, "notes": ["The spectrum is that of independent particles, without local fields or spin–orbit coupling. The free electrons' damping isn't calculated, but taken as 0.1 eV. The transitions between bands are smeared by 0.1 eV, and their lifetimes, which would smooth peaks and dips, are left out.", "A reflectance is a flat surface's at normal incidence, and the colour is that of its mirror reflection in daylight. They and ε are means over polarisations. The film is free-standing and has that mean ε, and the sunlight is AM1.5G. The sphere is far smaller than the wavelength, and a value for a range is a mean over photon energy.", "r²SCAN puts the filled d bands of Au too high, so any transitions from them begin too low, in a true metal by some tenths of an eV.", "The lowest plasmon is taken as the first energy at which ε₁ rises through zero with an ε₂ under 2, or under 5 if that zero is sharp. The strongest peak of energy loss can lie far higher."], "values": {"unscreened_plasma_energy_of_free_electrons_eV": 3.4, "least_unscreened_plasma_energy_over_polarisations_eV": 3.25, "polarisation_of_plasmon_and_onset": "none, as they are those of the mean ε", "lowest_plasmon_eV": 4.17, "interband_onset_eV": null, "width_of_clear_window_above_plasmon_eV": 0.0, "reflectance_percent": {"450 nm": 63, "550 nm": 68, "633 nm": 69, "650 nm": 70}, "permittivity_at_633_nm": {"ε1": -11, "ε2": 10}, "interband_ε2": {"0.5 eV": 80, "0.75 eV": 43, "1 eV": 34, "1.25 eV": 24, "1.5 eV": 18, "2 eV": 9.6, "3 eV": 3.0, "5 eV": 3.9}, "plasmonic_quality_−ε1/ε2_at_633_nm": 1.0, "colour_CIELAB": {"L*": 86, "a*": -2, "b*": 4, "C*": 4}, "sunlight_absorbed_by_an_opaque_piece_percent": 31, "daylight_through_a_10_nm_film_percent": 42, "width_of_hyperbolic_range_eV": 0.0, "absorption_of_a_small_sphere_in_water_um2_per_um3": {"400 to 700 nm": 42, "700 to 1350 nm": 5.3}, "mean_interband_ε2_from_800_to_2500_nm": 36}, "structure": {"cell": {"a": 12.762, "b": 4.444, "c": 11.483, "beta": 119.93}, "sites": [["Sr", "4i", 0.013, 0, 0.1755], ["Sr", "4i", 0.1783, 0, 0.6079], ["Mg", "4i", 0.279, 0, 0.1199], ["Au", "4i", 0.365, 0, 0.9363], ["Au", "4i", 0.4963, 0, 0.6259]], "relaxed_in": "r²SCAN", "starting_structure": "a calculated one from the Alexandria database"}, "ground_state": {"method": "r²SCAN", "program": "dft", "energy_above_hull_meV_per_atom": 23, "magnetic_order": "none"}, "notes_on_the_results": {"notes": ["The free electrons' plasma energy is 3.40 eV (3.5 along b, 3.4 at 42° from a and 3.2 at 12° from c). With the transitions between bands, the lowest plasmon lies at 4.17 eV, where the mean ε₁ rises through zero and ε₂, with the free electrons' part, is 2.0. With such a loss a zero counts only if its width is under a fifth of its energy, and this one's width is 0.66 eV.", "Up to 8 eV, the mean ε₂ of the transitions between bands has a local peak of 3.9 at 5.8 eV. It is already over 1 at 0.3 eV, the lowest energy that is looked at, so no onset is given. It is over 1 at the plasmon, so no clear window, in which it would stay under 1, opens there.", "At 633 nm, depending on the polarisation, the reflectance runs from 64 to 73%, a contrast of 9 points.", "Between 0.5 and 5 eV, a small sphere of it in water absorbs with its most prominent peak at 3.25 eV, where its cross-section for each volume is 100 μm² per μm³ and ε is −3.3 + 2.1i for the polarisation that absorbs most. The sphere's plasmon needs ε₁ near −3.5 and a small ε₂.", "From 3.87 eV to 4.33 eV, ε₁ is negative for one polarisation and positive for another, and that is the widest of several such stretches. But to count as hyperbolic it has to be larger in size than ε₂ in both, and no such range is 0.05 eV wide. Within that stretch it comes nearest at 4.10 eV, where ε is −1.6 + 2.6i at 10° from c and 1.0 + 1.7i along b."]}, "run_times": {"this_property": ["r²SCAN single point with independent-particle optics (10 atoms, 225 k-points, 167 bands, k·p interpolation between the k-points): 78 s on 16 vCPUs (AMD EPYC)."]}}